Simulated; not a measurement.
{"formula": "V2Ru3Si", "space_group": "Cmmm", "property": "Mössbauer parameters", "of": {"nucleus": "99Ru"}, "method": {"name": "r²SCAN", "program": "dft", "known_error": "In our tests its isomer shifts missed 11 measured ones by 0.06 mm/s on average, of a range of 1.9."}, "notes": ["The parameters are for atoms at rest. Velocities are for the γ ray of 89.4 keV. The coupling is eQVzz, for the excited level's tabulated quadrupole moment Q of +231 mb (Stone, IAEA, INDC(NDS)-0833, 2021). A site's number counts its element's sites in the structure's order.", "The hyperfine field rests on the calculated magnetic order, leaves out its orbital and dipolar parts, which can be as large, and isn't given as a value. In our tests on two oxides, with parallel spins, it was 0.9 and 2.9 times the measured one.", "The isomer shift is against Ru metal, from the density at the nucleus by a straight line that is fitted to the measured shifts of 11 sites. Four of those are complex ions, which we calculated in salts of our own choice. We haven't compared this nucleus's calculated couplings with measured ones.", "The gradients are those of the magnetic state, whose order, uneven filling of the orbitals or slight distortion can give a site a gradient or an asymmetry that the structure's symmetry forbids.", "The remaining notes are on the crystal's structure and ground state.", "r²SCAN can give a metal moments that are too large, or that the real one lacks, and can choose the wrong order."], "values": {"sites": {"Ru1": {"isomer_shift_mm_per_s": -0.09, "quadrupole_coupling_mm_per_s": 0.03, "Vzz_1e21_V_per_m2": 0.36, "asymmetry": 0.0, "Vzz_axis": "along b", "contact_hyperfine_field_T": null}, "Ru2": {"isomer_shift_mm_per_s": -0.17, "quadrupole_coupling_mm_per_s": 0.04, "Vzz_1e21_V_per_m2": 0.5, "asymmetry": 0.75, "Vzz_axis": "at 58° to its shortest bond (to Si)", "contact_hyperfine_field_T": null}}, "mean_isomer_shift_mm_per_s": -0.15}, "structure": {"cell": {"a": 4.172, "b": 12.523, "c": 5.987}, "sites": [["V", "2a", 0, 0, 0], ["V", "2d", 0, 0, 0.5], ["V", "4i", 0, 0.3333, 0], ["Ru", "4l", 0, 0.5, 0.2578], ["Ru", "8n", 0, 0.1694, 0.2615], ["Si", "4j", 0, 0.337, 0.5]], "relaxed_in": "r²SCAN", "starting_structure": "a calculated one from the Alexandria database"}, "ground_state": {"method": "r²SCAN", "program": "dft", "energy_above_hull_meV_per_atom": 23, "magnetic_order": "ferromagnetic"}, "notes_on_the_results": {"notes": ["At Ru1 the calculation gives a contact hyperfine field of +0.3 T, counted as positive along the crystal's net spin moment.", "At Ru2 the calculation gives a contact hyperfine field of −0.7 T, counted as positive along the crystal's net spin moment.", "By Löwdin's projections, Ru1's d orbitals hold 7.42 electrons, and dxy + dx²−y² − (dxz + dyz)/2 − dz² is −0.03, with z along the axis of Vzz; Ru2's d orbitals hold 7.44 electrons, and dxy + dx²−y² − (dxz + dyz)/2 − dz² is +0.02, with z along the axis of Vzz. These counts move charge from anions to cations, so they compare only between sites with like neighbours, and to about 0.03 electron. A positive imbalance makes Vzz more positive, but uneven p orbitals, which aren't counted, often outweigh it."]}, "run_times": {"this_property": ["r²SCAN single point with electric field gradients, 2 runs (12 atoms, spin-polarised): 39 s (540 k-points) and 81 s (1,200 k-points) on 16 vCPUs (AMD EPYC).", "r²SCAN single point (12 atoms, 576 k-points, spin-polarised): 58 s on 16 vCPUs (AMD EPYC).", "Together these used 47 vCPU-minutes."]}}